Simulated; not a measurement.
{"formula": "CaMgZn2Ga2", "space_group": "P-3m1", "property": "orbital make-up of the electronic states", "method": {"name": "r²SCAN, with Löwdin's projections of the states", "program": "our DFT code", "known_error": "In our tests on 61 crystals, our DFT code and VASP agreed within 0.05 eV on a centre and 1 point on a share nine times in ten, but another choice of orbitals often changes a share by 10 to 60% of itself, and typically moves a centre by 0.1 eV, or by 0.3 for an early metal's d and 0.7 for a metal's p."}, "notes": ["Our DFT code projects the states on free atoms' orbitals, made orthogonal by Löwdin's method, and our own script averages over energy, so counts and shares are approximate.", "A shell's centre is the mean energy of the middle 80% of its filled states, over all its element's atoms, and its marks are the means around their 10% and 90% points. Its count includes its share of the bonds, so a formally empty shell has one too.", "In our tests against measurement (in arXiv:1505.05245 and arXiv:2007.11150), r²SCAN put the d states of Zn and Cd 1.6 to 3.2 eV too high.", "Energies are from the Fermi level, and states are counted down to −17 eV. A shell may have gaps between its marks, so its centre is a mean and needn't be a level. Weight in a distant band can pull a mark far out, and the centre too.", "Densities of states are of both spins, and are converged to about 5%, except beside narrow peaks and in dips. Those at the Fermi level are averaged over about 0.1 eV, so beside a steep edge they take in its tail.", "The rest of the states lies in shells that aren't named, such as most elements' outer s, or in no orbital, as between the atoms. Most metals' empty p shells aren't projected on, so their neighbours' counts and shares take in part of that weight.", "The empty d shell of Ca is projected on for the shares, and not for the counts.", "The d shell of Ca is wide enough to take in part of the neighbours' states, so its weight at the Fermi level can be too high."], "structure": {"cell": {"a": 4.335, "c": 7.082}, "sites": [["Ca", "1a", 0, 0, 0], ["Mg", "1b", 0, 0, 0.5], ["Zn", "2d", "1/3", "2/3", 0.2912], ["Ga", "2d", "1/3", "2/3", 0.7238]], "relaxed_in": "r²SCAN", "starting_structure": "a calculated one from the Alexandria database"}, "values": {"filled_shells": {"Zn 3d": {"electrons_per_atom": 10.0, "centre_eV": -7.68, "lower_mark_eV": -8.0, "upper_mark_eV": -7.4}, "Ga 4s": {"electrons_per_atom": 1.6, "centre_eV": -6.54, "lower_mark_eV": -8.9, "upper_mark_eV": -2.7}, "Ga 4p": {"electrons_per_atom": 3.5, "centre_eV": -2.49, "lower_mark_eV": -6.1, "upper_mark_eV": -0.5}}, "states_at_the_fermi_level_per_eV_per_atom": 0.29, "mean_states_per_eV_per_atom_in_ranges_from_the_fermi_level": {"−1.5 to 0 eV": 0.36, "−0.3 to 0 eV": 0.29, "0 to 0.3 eV": 0.29, "0 to 1.5 eV": 0.3}, "shares_at_the_fermi_level_percent": {"Ga 4p": 54, "Ca 3d": 24, "Ga 4s": 2, "Zn 3d": 1, "the rest": 19}, "states_at_the_fermi_level_per_eV_per_atom_of_its_element": {"Ca 3d": 0.41, "Zn 3d": 0.011, "Ga 4s": 0.02, "Ga 4p": 0.47}}, "ground_state": {"method": "r²SCAN", "program": "our DFT code", "energy_above_hull_meV_per_atom": 44, "magnetic_order": "none"}, "notes_on_the_results": {"notes": ["Within 1.5 eV of the Fermi level the density of states, per eV and atom and averaged over about 0.1 eV, is highest (0.42) at −0.60 eV. Within 1.5 eV of the Fermi level it is lowest (0.23) at +1.25 eV."]}, "run_times": {"this_property": ["Our DFT code, r²SCAN single point with density of states, 2 runs (6 atoms, 500 k-points, 3,240-point k-mesh for the density of states): 13 to 16 s each on 16 vCPUs (AMD EPYC).", "Of these, the runs added for the analysis of the shells (methods run: r²SCAN) used 3.5 vCPU-minutes.", "Of these, the runs added for the analysis of the Fermi level (methods run: r²SCAN) used 4.3 vCPU-minutes.", "A calculation may also rest on runs that weren't added for it."]}}